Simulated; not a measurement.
{"formula": "PdPtB", "space_group": "Pmn2_1", "property": "Bader charges", "method": {"name": "r²SCAN, with Bader's analysis of the density", "program": "our DFT code", "known_error": "In our tests on over 100 crystals, our DFT code's and VASP's mean charges of an element differed by 0.01 e in the median, and by about 0.3 e at most, in perchlorates, where our DFT code's match a calculation with all the electrons."}, "notes": ["A Bader charge is not an oxidation state: in a salt it's usually smaller, and in an alloy it also counts how the atoms share the space.", "Our own script averages the atoms' charges, and gives any maximum of the density on a bond between two like atoms of a non-metal or metalloid to those atoms.", "Electrons between the atoms, as in an electride, count as an atom's unless the density has a maximum there.", "The values leave out spin–orbit coupling."], "values": {"mean_charges_e": {"Pd": 0.0, "Pt": -0.34, "B": 0.35}, "mean_basin_volumes_Å3": {"Pd": 15.3, "Pt": 17.4, "B": 6.0}}, "structure": {"cell": {"a": 3.223, "b": 5.321, "c": 4.523}, "sites": [["Pd", "2a", 0, 0.0882, 0], ["Pt", "2a", 0, 0.4079, 0.4922], ["B", "2a", 0, 0.7426, 0.7548]], "relaxed_in": "r²SCAN", "starting_structure": "a calculated one from the Open Quantum Materials Database"}, "ground_state": {"method": "r²SCAN", "program": "our DFT code", "energy_above_hull_meV_per_atom": 11, "magnetic_order": "none"}, "notes_on_the_results": {"notes": ["The remaining notes are on the crystal's structure and ground state.", "The crystal lies 11 meV per atom above another structure of this formula, one from Alexandria in space group Pmn2_1 too but with its atoms arranged differently."]}, "run_times": {"this_property": ["Our DFT code, r²SCAN single point with Bader charges (6 atoms, 1,120 k-points): 49 s on 4 vCPUs (Intel Xeon)."]}}